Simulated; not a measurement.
{"title": "Infrared bands before and after a step. First ligand exchange, on Si(111), with one OH on each top Si atom: MoO₂Cl₂ binds at O–H and loses Cl as HCl", "sort": "first ligand exchange", "process": "Steps of this sort occur in a precursor's half-cycle of atomic layer deposition. These molecules and this surface are one of many combinations that were calculated for comparison, and need not be a working process.", "equation": "O–H* + MoO₂Cl₂ → O–MoO₂Cl* + HCl", "notation": "A star marks what is bound to the surface.", "surface": "Si(111), with one OH on each top Si atom", "molecules": ["MoO₂Cl₂, dichlorodioxomolybdenum", "HCl, hydrogen chloride"], "series": [{"series": "on several surfaces: MoO₂Cl₂ binds at X–H and loses Cl as HCl", "what_changes": "the surface", "here": "Si(111), with one OH on each top Si atom"}], "method": {"structures": "The slab was cut from the bulk crystal, with 3 bilayers and an H-capped back. The lowest bilayer and its H are held. The best arrangements from annealing with the learned potential PET-MAD-S were at most 0.01 eV lower in DFT. The cell has r²SCAN+rVV10's own lattice constants. The full, ordered layer is an idealised ending. A learned potential (or in a few steps a rule) proposed the step's product, and r²SCAN+rVV10 in our DFT code relaxed it and the surface before the step. Lower forms may exist. The periodic cell is 11.53 by 11.53 Å at 120°, with about 10 Å of vacuum along z. For this record each method relaxed all but the 27 held atoms again, in that same cell, by our quasi-Newton optimiser on VASP's forces, to 0.015 eV/Å unless a doubt says otherwise.", "dft": "Plane-wave PAW DFT in VASP 6.6.1, with a cutoff of 520 eV, a 2×2 mesh of k-points shifted from Γ by 0.5 and 0.5 of a step, Gaussian smearing of 0.01 eV, a dipole correction, and no spin unless a note says so. A value is r²SCAN+rVV10's unless it names another method.", "vibrations": "Each method's force constants are from central differences of its forces, at ±0.03 Å, or ±0.015 Å for an H on C, N, O, F or another H. Only the atoms whose positions are listed move: the added and the reacting groups, some other groups whose bond to H the step stretches, shortens or turns, and some of the atoms that hold them. The others are held in place, and atoms that a translation of the slab relates share their constants.", "bands": "A band gathers nearby modes with one assignment, and gives their summed intensity and their mean wavenumber, weighted by the intensities of r²SCAN+rVV10's modes. Another method's modes, and those with every moving H replaced by D, are matched by overlap, and left out where that is poor. Modes under 300 cm⁻¹ aren't given, nor the slab's own, nor most that are dark because like groups move out of phase. A band's coupling is the kinetic energy that the held neighbours would have as free masses, as a share of its own. It's stated from 4%, where the band is less sure, and the band is left out from 8%, or from 30% for a ligand's own motion. Some that are given still lie among the slab's own phonons, and would mix with them.", "assignments": "Our code makes the assignments, by each bond's share of the potential energy and the bends' kinetic energies. Shares are rough for bends, and for bonds in a ring or a bridge, so a name with a share under half is unsure too. “On” lists a group's bonded neighbours, and a dash says nothing of a bond's order. Symmetric and antisymmetric compare a bridge's bonds to like atoms, and otherwise the like bonds of the atom that is named first. A skeletal bend changes the directions of the named atom's bonds to heavy atoms. Its share is scaled down above 1100 cm⁻¹, where such motion is mostly recoil. A group is called hydrogen-bonded if its H points towards a C, N, O or F within 2.2 Å, and weakly so within 2.6 Å. Those limits are 2.3 and 2.9 Å for a heavier chalcogen or halogen, and 1.8 and 2.05 Å for a hydride. A force constant is the Cartesian one between the bond's two atoms, along the bond, and not a valence one.", "intensities": "An intensity is the usual double-harmonic one, per mole of cells, for only the named directions of the field. The normal one is from the slope of the whole cell's dipole, so it includes the slab's screening, and is that for a field in the vacuum. That slope is found from the forces in fields of ±0.1 V/Å. The in-plane one sums both directions, from PBEsol's Born charges by perturbation theory, with no dipole correction. These are rough on so few k-points, and what their sum misses zero by is taken off the slab's own heavy atoms. ", "anharmonicity": "“With anharmonicity” is an estimate for stretches of H, which takes each bond as a Morse oscillator whose exponent is from DFT's forces at ±0.06 Å, with one exponent for all of a carbon's H. It's rough for hydrogen-bonded groups."}, "known_errors": ["Against 31 measured bands of groups on semiconductors, r²SCAN+rVV10's wavenumbers (with anharmonicity for stretches of H, and otherwise harmonic) are a median 0.6% off, or 12 cm⁻¹, with 12 too high. 30 are within 6%, and the worst is 7% off. Of 23 differences of 20 cm⁻¹ or more between like bands, 23 have the right sign, and their median error is 30%. That passed our marks, which were a median of 2.5%, nine in ten within 6%, four signs in five, and differences to 50%.", "Intensities weren't checked on surfaces. In 21 measured bands of 8 small gases, r²SCAN+rVV10's are a median 18% off, and lie between 0.7 and 1.6 times the measured ones, which are themselves unsure by 10 to 20%.", "The former's intensities of over 10 km/mol changed by a median of under 1% (at most 87%).", "The former's intensities of over 10 km/mol changed by a median 3% (at most 25%).", "Wavenumbers are unscaled, and are for this one structure at rest, with its periodic images moving in phase. Overtones, Fermi resonances, line widths, temperature, other conformers and sites, and coupling to groups that are held are all left out."], "before_the_step": {"moving_atoms": "Si₅H₅O₅", "modes_given": "17 of 45", "bands": [{"assignment": "O–H stretch of OH on Si", "at": "O64 O66 O70 O72 O74", "modes": 5, "harmonic_per_cm": {"r²SCAN+rVV10": 3768, "rev-vdW-DF2": 3633, "PBEsol": 3664}, "with_anharmonicity_per_cm": 3579, "harmonic_with_D_per_cm": 2743, "bond_Å": {"r²SCAN+rVV10": 0.964, "rev-vdW-DF2": 0.976, "PBEsol": 0.975}, "force_constant_eV_per_Å2": 48.8}, {"assignment": "bend of OH on Si", "at": "O64 O66 O70 O72 O74", "modes": 5, "harmonic_per_cm": {"r²SCAN+rVV10": 930, "rev-vdW-DF2": 914, "PBEsol": 905}, "range_per_cm": [908, 930], "harmonic_with_D_per_cm": 687}, {"assignment": "Si–O stretch of OH on Si", "at": "O64 O66 O70 O72 O74", "modes": 5, "harmonic_per_cm": {"r²SCAN+rVV10": 834, "rev-vdW-DF2": 798, "PBEsol": 813}, "range_per_cm": [796, 834], "harmonic_with_D_per_cm": 834, "bond_Å": {"r²SCAN+rVV10": 1.672, "rev-vdW-DF2": 1.688, "PBEsol": 1.68}, "force_constant_eV_per_Å2": 22.7}, {"assignment": "torsion of OH on Si", "at": "O64 O66 O70 O72", "coupling_percent": 7, "modes": 2, "harmonic_per_cm": {"r²SCAN+rVV10": 329, "rev-vdW-DF2": 332, "PBEsol": 323}, "range_per_cm": [325, 332], "harmonic_with_D_per_cm": 256, "normal_intensity_km_per_mol": {"r²SCAN+rVV10": 0.1, "rev-vdW-DF2": 0.1, "PBEsol": 0.1}, "lower_modes": "Nearly all of the intensity with this assignment is in modes under 300 cm⁻¹, which aren't given, if all three directions of the field are summed."}], "agreement": "rev-vdW-DF2's wavenumbers lie a mean 2.2% below r²SCAN+rVV10's, and it agrees on the order of 1 of 1 pair of bands 20 to 200 cm⁻¹ apart. PBEsol's wavenumbers lie a mean 2.4% below r²SCAN+rVV10's, and it agrees on the order of 1 of 1 pair of bands 20 to 200 cm⁻¹ apart.", "positions_Å": "Si46 3.84 4.40 13.29; Si47 1.92 7.73 13.29; Si49 7.69 4.40 13.29; Si50 11.53 -2.25 13.29; Si51 9.61 1.08 13.29; O64 3.84 4.29 14.96; H65 3.85 5.13 15.43; O66 1.92 7.61 14.96; H67 1.92 8.46 15.43; O70 7.69 4.28 14.96; H71 7.69 5.12 15.43; O72 11.54 -2.37 14.96; H73 11.55 -1.52 15.42; O74 9.61 0.96 14.96; H75 9.61 1.81 15.42"}, "after_the_step": {"moving_atoms": "MoSi₅H₄O₇Cl", "modes_given": "21 of 54", "bands": [{"assignment": "O–H stretch of OH on Si", "at": "O70", "modes": 1, "harmonic_per_cm": {"r²SCAN+rVV10": 3753, "rev-vdW-DF2": 3619, "PBEsol": 3638}, "with_anharmonicity_per_cm": 3563, "harmonic_with_D_per_cm": 2732, "bond_Å": {"r²SCAN+rVV10": 0.965, "rev-vdW-DF2": 0.976, "PBEsol": 0.977}, "force_constant_eV_per_Å2": 48.4}, {"assignment": "O–H stretch of weakly hydrogen-bonded OH on Si", "at": "O66", "modes": 1, "harmonic_per_cm": {"r²SCAN+rVV10": 3742, "rev-vdW-DF2": 3609, "PBEsol": 3499}, "with_anharmonicity_per_cm": 3549, "harmonic_with_D_per_cm": 2725, "bond_Å": {"r²SCAN+rVV10": 0.965, "rev-vdW-DF2": 0.976, "PBEsol": 0.982}, "force_constant_eV_per_Å2": 48.1, "hydrogen_bond": "2.27 Å from H to O"}, {"assignment": "O–H stretch of hydrogen-bonded OH on Si", "at": "O64 O74", "modes": 2, "harmonic_per_cm": {"r²SCAN+rVV10": 3587, "rev-vdW-DF2": 3439, "PBEsol": 3374}, "range_per_cm": [3582, 3598], "by_field_per_cm": {"normal": 3595, "in_plane": 3587}, "with_anharmonicity_per_cm": 3362, "harmonic_with_D_per_cm": 2614, "bond_Å": {"r²SCAN+rVV10": 0.971, "rev-vdW-DF2": 0.983, "PBEsol": 0.988}, "force_constant_eV_per_Å2": 44.6, "hydrogen_bond": "1.89 Å from H to O"}, {"assignment": "symmetric Mo–O stretch of O on Mo", "at": "O84", "modes": 1, "harmonic_per_cm": {"r²SCAN+rVV10": 991, "rev-vdW-DF2": 958, "PBEsol": 964}, "harmonic_with_D_per_cm": 991, "normal_intensity_km_per_mol": {"r²SCAN+rVV10": 0.0, "rev-vdW-DF2": 14, "PBEsol": 0.0}, "bond_Å": {"r²SCAN+rVV10": 1.698, "rev-vdW-DF2": 1.711, "PBEsol": 1.705}, "force_constant_eV_per_Å2": 46.6}, {"assignment": "antisymmetric Mo–O stretch of O on Mo", "at": "O83 O84", "share_percent": 49, "mixed_with": "bend of OH on Si (29%)", "modes": 1, "harmonic_per_cm": {"r²SCAN+rVV10": 951, "rev-vdW-DF2": 920}, "bond_Å": {"r²SCAN+rVV10": 1.704, "rev-vdW-DF2": 1.717, "PBEsol": 1.715}, "force_constant_eV_per_Å2": 45.2}, {"assignment": "bend of OH on Si", "at": "O64 O66 O70 O74", "share_percent": 59, "modes": 4, "harmonic_per_cm": {"r²SCAN+rVV10": 938, "rev-vdW-DF2": 920, "PBEsol": 936}, "range_per_cm": [903, 961], "by_field_per_cm": {"normal": 934, "in_plane": 939}, "harmonic_with_D_per_cm": 680}, {"assignment": "Mo–O stretch of O on Mo and Si", "at": "O72", "share_percent": 34, "mixed_with": "Si–O stretch of O on Mo and Si (24%); bend of OH on Si (17%)", "modes": 1, "harmonic_per_cm": {"r²SCAN+rVV10": 913, "rev-vdW-DF2": 889, "PBEsol": 877}, "harmonic_with_D_per_cm": 910, "bond_Å": {"r²SCAN+rVV10": 1.817, "rev-vdW-DF2": 1.823, "PBEsol": 1.809}, "force_constant_eV_per_Å2": 27.1}, {"assignment": "Si–O stretch of OH on Si", "at": "O64 O66 O70 O74", "modes": 4, "harmonic_per_cm": {"r²SCAN+rVV10": 819, "rev-vdW-DF2": 788, "PBEsol": 808}, "range_per_cm": [804, 835], "by_field_per_cm": {"normal": 828, "in_plane": 812}, "harmonic_with_D_per_cm": 830, "bond_Å": {"r²SCAN+rVV10": 1.661, "rev-vdW-DF2": 1.677, "PBEsol": 1.669}, "force_constant_eV_per_Å2": 23.7}, {"assignment": "Si–O stretch of O on Mo and Si", "at": "O72", "share_percent": 46, "mixed_with": "Mo–O stretch of O on Mo and Si (27%); motion of the slab's own bonds (16%)", "modes": 1, "harmonic_per_cm": {"r²SCAN+rVV10": 506, "rev-vdW-DF2": 484, "PBEsol": 492}, "harmonic_with_D_per_cm": 505, "normal_intensity_km_per_mol": {"r²SCAN+rVV10": 1.5, "rev-vdW-DF2": 1.9, "PBEsol": 2.9}, "bond_Å": {"r²SCAN+rVV10": 1.699, "rev-vdW-DF2": 1.716, "PBEsol": 1.719}, "force_constant_eV_per_Å2": 14.3}, {"assignment": "torsion of OH on Si", "at": "O64", "modes": 1, "harmonic_per_cm": {"r²SCAN+rVV10": 496, "rev-vdW-DF2": 517, "PBEsol": 571}, "harmonic_with_D_per_cm": 366, "normal_intensity_km_per_mol": {"r²SCAN+rVV10": 0.7, "rev-vdW-DF2": 0.0, "PBEsol": 0.0}}, {"assignment": "Mo–Cl stretch of Cl on Mo", "at": "Cl85", "share_percent": 44, "mixed_with": "torsion of OH on Si (24%); skeletal bend at Mo on Cl and three O (23%)", "modes": 1, "harmonic_per_cm": {"r²SCAN+rVV10": 457, "PBEsol": 467}, "harmonic_with_D_per_cm": 452, "bond_Å": {"r²SCAN+rVV10": 2.252, "rev-vdW-DF2": 2.257, "PBEsol": 2.24}, "force_constant_eV_per_Å2": 16.9}, {"assignment": "torsion of OH on Si", "at": "O74", "share_percent": 48, "mixed_with": "Mo–Cl stretch of Cl on Mo (26%)", "modes": 1, "harmonic_per_cm": {"r²SCAN+rVV10": 446}}, {"assignment": "skeletal bend at Mo on Cl and three O", "at": "Mo82", "share_percent": 49, "mixed_with": "torsion of OH on Si (36%)", "modes": 2, "harmonic_per_cm": {"r²SCAN+rVV10": 340, "rev-vdW-DF2": 325}, "range_per_cm": [326, 346]}], "strongest_left_out_for_their_coupling": ["torsion of OH on Si"], "agreement": "rev-vdW-DF2's wavenumbers lie a mean 2.8% below r²SCAN+rVV10's, and it agrees on the order of 13 of 13 pairs of bands 20 to 200 cm⁻¹ apart. PBEsol's wavenumbers lie a mean 0.9% below r²SCAN+rVV10's, and it agrees on the order of 10 of 10 pairs of bands 20 to 200 cm⁻¹ apart.", "positions_Å": "Si46 3.83 4.38 13.31; Si47 1.92 7.72 13.30; Si49 7.69 4.41 13.31; Si50 5.79 7.76 13.18; Si51 9.58 1.14 13.32; O64 3.82 4.12 14.95; H65 3.91 4.87 15.56; O66 1.91 7.51 14.95; H67 2.04 8.28 15.52; O70 7.59 4.36 14.97; H71 8.29 3.85 15.41; O72 5.86 7.78 14.88; O74 9.43 1.32 14.96; H75 9.59 0.57 15.55; Mo82 5.12 7.77 16.53; O83 3.92 8.98 16.57; O84 4.36 6.27 16.77; Cl85 6.67 8.13 18.13"}, "difference_spectrum": {"about": "r²SCAN+rVV10's harmonic spectrum of the moving groups alone, after the step less before, for a field along the normal, with Gaussian lines 20 cm⁻¹ wide at half height. These are its largest peaks above 1060 cm⁻¹ that come from the bands given, each as the km/mol of one line of the same height. A band that only shifts makes a loss beside a gain, though one of the two can be too low or too weak to be listed. Gases aren't included. Nor are any groups that were held, whose intensities can change by as much or more, as an adsorbate screens or turns them.", "peaks": [{"per_cm": 3768, "mostly": "O–H stretch of OH on Si"}, {"per_cm": 3743, "mostly": "O–H stretch of weakly hydrogen-bonded OH on Si"}, {"per_cm": 3597, "mostly": "O–H stretch of hydrogen-bonded OH on Si"}], "held_groups": "By PBEsol's forces in fields of ±0.1 V/Å, and with each bond as a local mode, the held bonds' stretches' summed normal intensity goes from 51 to 30 km/mol for 4 O–H."}, "run_times": ["r²SCAN+rVV10 relaxation in VASP, after a rough warm-up in PBEsol, 2 runs (81 to 84 atoms): 284 to 642 s each on 32 vCPUs (AMD EPYC, Intel Xeon).", "r²SCAN+rVV10 force constants and dipole derivatives by finite differences in VASP, after a rough warm-up in PBEsol, 13 runs (81 to 84 atoms): 955 to 6,304 s each on 32 vCPUs (AMD EPYC, Intel Xeon).", "r²SCAN+rVV10 forces in two fields along the normal in VASP, after a rough warm-up in PBEsol, 2 runs (81 to 84 atoms): 533 to 1,150 s each on 32 vCPUs (AMD EPYC, Intel Xeon).", "rev-vdW-DF2 relaxation in VASP, after a rough warm-up in PBEsol, 2 runs (81 to 84 atoms): 534 to 1,383 s each on 16 vCPUs (AMD EPYC).", "rev-vdW-DF2 force constants and dipole derivatives by finite differences in VASP, after a rough warm-up in PBEsol, 12 runs (81 to 84 atoms): 953 to 6,977 s each on 16 vCPUs (AMD EPYC).", "rev-vdW-DF2 forces in two fields along the normal in VASP, after a rough warm-up in PBEsol, 2 runs (81 to 84 atoms): 661 to 798 s each on 16 vCPUs (AMD EPYC, Intel Xeon).", "PBEsol relaxation in VASP, after a rough warm-up in PBEsol, 2 runs (81 to 84 atoms): 336 to 1,978 s each on 16 vCPUs (AMD EPYC).", "PBEsol force constants and dipole derivatives by finite differences in VASP, after a rough warm-up in PBEsol, 12 runs (81 to 84 atoms): 568 to 5,415 s each on 16 vCPUs (AMD EPYC, Intel Xeon).", "PBEsol Born charges by perturbation theory in VASP, after a rough warm-up in PBEsol, 2 runs (81 to 84 atoms): 2,029 to 2,175 s each on 16 vCPUs (AMD EPYC).", "PBEsol forces in two fields along the normal in VASP, after a rough warm-up in PBEsol, 2 runs (81 to 84 atoms): 378 to 391 s each on 16 vCPUs (AMD EPYC)."]}